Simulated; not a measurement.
{"formula": "CsBa2Cr2F11", "space_group": "I4/mmm", "property": "magnetic ordering temperature, exchange couplings and magnons", "method": {"name": "r²SCAN+U (U = 1 eV on Cr) fit to collinear orders' energies, with a classical Monte Carlo", "program": "The DFT code and UppASD 6.0.2", "known_error": "On oxides and fluorides with a U it was mostly too low, and came within a quarter of the measured ordering temperature for 7 of 9 in our first test but only 1 of 11 in a second, where it gave 0.1 to 2 times the measured one, and it was far too high for a ferromagnetic iodide."}, "notes": ["The couplings are from the energies of collinear orders, with the relaxed crystal held. 11 runs were made, in cells of up to 32 atoms. The k-meshes have 16 to 32 points.", "The Curie–Weiss temperature is much rougher than an ordering temperature, and can have the wrong sign where couplings compete.", "A coupling's neighbours are the number of such pairs that an atom of its first site has, on average.", "With the same couplings, quantum spins S would have mean-field and Curie–Weiss temperatures (S + 1)/S times as large as these classical ones.", "With a U the couplings and magnons may still be too strong. Classical spins order too low, which can hide that in the temperature.", "The remaining notes are on the crystal's structure and ground state.", "In our tests on five chlorides and bromides, the gap in r²SCAN with a U was up to 1.5 eV too narrow. We have tested no fluoride, whose gap may be several eV too narrow.", "r²SCAN+U can choose the wrong magnetic order, or give one to a crystal that really has none."], "values": {"neel_temperature_K": null, "mean_field_temperature_K": null, "curie_weiss_temperature_K": -40, "model_keeps_the_order": true, "magnon_bandwidth_meV": null, "mean_spins_with_what_they_induce_μB": {"Cr": 3.0}, "chief_couplings": [{"pair": "Cr–Cr", "distance_Å": 3.84, "neighbours": 1, "spins": "opposed", "J_meV": -10.3}, {"pair": "Cr–Cr", "distance_Å": 5.68, "neighbours": 4, "spins": "opposed", "J_meV": -0.03}, {"pair": "Cr–Cr", "distance_Å": 6.02, "neighbours": 4, "spins": "parallel", "J_meV": -0.01}, {"pair": "Cr–Cr", "distance_Å": 7.14, "neighbours": 4, "spins": "opposed", "J_meV": 0.0}]}, "structure": {"cell": {"a": 6.022, "c": 15.205}, "sites": [["Cs", "2a", 0, 0, 0], ["Ba", "4d", 0, 0.5, 0.25], ["Cr", "4e", 0, 0, 0.3736], ["F", "2b", 0, 0, 0.5], ["F", "4e", 0, 0, 0.2486], ["F", "16m", 0.2238, 0.2238, 0.3654]], "relaxed_in": "r²SCAN+U (U = 1 eV on Cr)", "starting_structure": "a measured one from the Crystallography Open Database"}, "ground_state": {"method": "r²SCAN+U", "program": "dft", "energy_above_hull_meV_per_atom": 0, "magnetic_order": "antiferromagnetic"}, "notes_on_the_results": {"notes": ["They are fitted to E = −Σ J e·e over pairs of unit vectors, so a positive J favours parallel spins. There are 4 couplings, out to 7.1 Å, which take in those of longer bonds. The fit misses the energies by 0.00 meV per spin, where those energies span 10 meV per spin.", "All of one atom's couplings add up to: Cr +10.4 meV. In such a sum each counts as positive where it favours this order. In the model, parallel spins lie 10 meV per spin above this order, with the structure held.", "In the model this order is stable against every small turn, so no spiral, canting or other order lies lower.", "In a classical Monte Carlo (UppASD) it is disordered even at a twenty-fifth of the 40 K of mean field, so no ordering temperature or magnons are given. Its couplings of over a twentieth of the strongest join the spins only into small groups."]}, "run_times": {"this_property": ["r²SCAN+U single point, 8 runs (spin-polarised): from 17 s (16 atoms, 32 k-points) to 42 s (32 atoms, 16 k-points) on 4 vCPUs (AMD EPYC), summing to 4.0 min.", "r²SCAN+U single point, 3 runs (32 atoms, 25 k-points, spin-polarised): 11 to 16 s each on 16 vCPUs (AMD EPYC), summing to 43 s.", "UppASD, classical Heisenberg Monte Carlo temperature scan with the model's ground state and spin waves (2 spins and 13 couplings per cell, supercells of some thousands of spins): 7 s on 16 vCPUs (AMD EPYC).", "Together these used 30 vCPU-minutes."]}}